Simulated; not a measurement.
{"series": "Capture at the levels of Rh_i in β-Si₃N₄", "what_changes": "the charge", "about": "These values are gathered from the members' own records, and the series may have further members that aren't given here. A pair of members is compared in the methods that have both. The methods disagree on it if two put it in opposite orders, each by more than any stated margin, and it's otherwise too close to tell if one is within that margin. Signs are counted likewise. A percentage is null where the mean size is within the margin. Agreement between methods doesn't show that they're right.", "quantities": [{"quantity": "the level above the valence band, in eV", "methods_and_checks": ["DFT, in supercells of 120 to 224 sites, with the screened hybrid HSE06, r²SCAN with 1/ε∞ of exact exchange (DD-r²SCAN), the middle-range hybrid HISS and plain r²SCAN. Each has its own band edges and its own curves, along the line between the two charges' minima. A small v is a vacancy. HSE06's levels passed their lab check, missing 55 measured ones, mostly in Si, Ge and GaN, by 0.13 eV on average (10% of the gap), while HISS's and r²SCAN's failed it. HSE06's differences within a host missed by 0.14 eV, nearly their own mean size, its only three in oxides were about 0.4 eV too shallow, and no gate oxide or silicon nitride was checked."], "members": [{"member": "(+2/+1)", "note": "Its own record has further notes.", "HSE06": 0.58, "DD-r²SCAN": 0.83, "HISS": 0.84, "r²SCAN": 0.06}, {"member": "(+1/0)", "HSE06": 3.13, "HISS": 3.83}, {"member": "(0/-1)", "note": "Its own record has further notes.", "HSE06": 3.87, "DD-r²SCAN": 4.67, "HISS": 4.8, "r²SCAN": 3.08}, {"member": "(-1/-2)", "note": "-2 is never the stable charge.", "HSE06": 5.56, "DD-r²SCAN": 6.22, "HISS": 6.39, "r²SCAN": 4.75}, {"member": "(-2/-3)", "note": "-2 is never the stable charge. Its own record has further notes.", "HSE06": 4.36, "DD-r²SCAN": 5.05, "HISS": 5.04, "r²SCAN": 3.76}], "agreement": {"margin": 0.03, "all methods": {"on_each_member's_sign": {"agree": 5, "disagree": 0}, "on_each_pair's_order": {"agree": 10, "disagree": 0}}, "HISS against HSE06": {"on_each_member's_sign": {"agree": 5, "disagree": 0}, "on_each_pair's_order": {"agree": 10, "disagree": 0}, "mean_difference": 0.68, "mean_absolute_difference_as_percent_of_the_mean_size": 19.4, "mean_absolute_difference_in_changes_between_members_as_percent_of_their_mean_size": 13.3}, "DD-r²SCAN against HSE06": {"on_each_member's_sign": {"agree": 4, "disagree": 0}, "on_each_pair's_order": {"agree": 6, "disagree": 0}, "mean_difference": 0.6, "mean_absolute_difference_as_percent_of_the_mean_size": 16.7, "mean_absolute_difference_in_changes_between_members_as_percent_of_their_mean_size": 10.9}, "r²SCAN against HSE06": {"on_each_member's_sign": {"agree": 4, "disagree": 0}, "on_each_pair's_order": {"agree": 6, "disagree": 0}, "mean_difference": -0.68, "mean_absolute_difference_as_percent_of_the_mean_size": 18.9, "mean_absolute_difference_in_changes_between_members_as_percent_of_their_mean_size": 6.9}}}, {"quantity": "the mean of the two charges' relaxation energies, in eV", "methods_and_checks": ["DFT, in supercells of 120 to 224 sites, with the screened hybrid HSE06, r²SCAN with 1/ε∞ of exact exchange (DD-r²SCAN), the middle-range hybrid HISS and plain r²SCAN. Each has its own band edges and its own curves, along the line between the two charges' minima. A small v is a vacancy. These missed their lab check: 20 in HSE06, mostly in GaN, were too large by 0.17 eV on average (53% of their mean), as an offset and not a factor, though changes within a host were good to 28%."], "members": [{"member": "(+2/+1)", "note": "Its own record has further notes. r²SCAN's rests on an extended curve.", "HSE06": 0.94, "DD-r²SCAN": 0.95, "HISS": 1.02, "r²SCAN": 0.8}, {"member": "(+1/0)", "HSE06": 0.83, "HISS": 0.84}, {"member": "(0/-1)", "note": "Its own record has further notes.", "HSE06": 1.14, "DD-r²SCAN": 1.17, "HISS": 1.18, "r²SCAN": 1.11}, {"member": "(-1/-2)", "note": "-2 is never the stable charge. HSE06's, HISS's and r²SCAN's rest on an extended curve.", "HSE06": 0.99, "DD-r²SCAN": 1.04, "HISS": 1.07, "r²SCAN": 0.94}, {"member": "(-2/-3)", "note": "-2 is never the stable charge. Its own record has further notes.", "DD-r²SCAN": 1.21, "HISS": 1.25}]}, {"quantity": "the classical barrier to capturing an electron, in eV, where the level is in the gap and the curves give one under 2.5", "methods_and_checks": ["DFT, in supercells of 120 to 224 sites, with the screened hybrid HSE06, r²SCAN with 1/ε∞ of exact exchange (DD-r²SCAN), the middle-range hybrid HISS and plain r²SCAN. Each has its own band edges and its own curves, along the line between the two charges' minima. A small v is a vacancy. These missed their lab check: half of 16 in HSE06 were 0.12 to 2.3 eV where the measured activation energy is under 0.09, so a high one doesn't show that the real capture is slow."], "members": [{"member": "(+2/+1)", "note": "Its own record has further notes. HSE06's is over 2.5."}, {"member": "(+1/0)", "note": "HSE06's and HISS's rest on an extended curve."}, {"member": "(0/-1)", "note": "Its own record has further notes."}, {"member": "(-1/-2)", "note": "-2 is never the stable charge.", "DD-r²SCAN": 0.03}, {"member": "(-2/-3)", "note": "-2 is never the stable charge. Its own record has further notes.", "HSE06": 0.01, "DD-r²SCAN": 0.04, "HISS": 0.0, "r²SCAN": 0.0}]}, {"quantity": "the classical barrier to capturing a hole, in eV, where the level is in the gap and the curves give one under 2.5", "methods_and_checks": ["DFT, in supercells of 120 to 224 sites, with the screened hybrid HSE06, r²SCAN with 1/ε∞ of exact exchange (DD-r²SCAN), the middle-range hybrid HISS and plain r²SCAN. Each has its own band edges and its own curves, along the line between the two charges' minima. A small v is a vacancy. These missed their lab check: half of 16 in HSE06 were 0.12 to 2.3 eV where the measured activation energy is under 0.09, so a high one doesn't show that the real capture is slow."], "members": [{"member": "(+2/+1)", "note": "Its own record has further notes.", "HSE06": 0.03, "DD-r²SCAN": 0.0, "HISS": 0.01}, {"member": "(+1/0)"}, {"member": "(0/-1)", "note": "Its own record has further notes. HSE06's is not found, as the level stops moving. r²SCAN's rests on an extended curve."}, {"member": "(-1/-2)", "note": "-2 is never the stable charge. HSE06's is over 2.5."}, {"member": "(-2/-3)", "note": "-2 is never the stable charge. Its own record has further notes. HSE06's is over 2.5."}]}]}